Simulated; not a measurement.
{"formula": "Tl2Pd2US4", "space_group": "C2/m", "property": "Bader charges", "method": {"name": "r²SCAN, with Bader's analysis of the density", "program": "our DFT code", "known_error": "In our tests on over 100 crystals, our DFT code's and VASP's mean charges of an element differed by 0.01 e in the median, and by about 0.3 e at most, in perchlorates, where our DFT code's match a calculation with all the electrons."}, "notes": ["Sites are numbered by element in the order of the structure's list, and are given only where an element's atoms differ by 0.05 e or more.", "A Bader charge is not an oxidation state: in a salt it's usually smaller, and in an alloy it also counts how the atoms share the space.", "Our own script averages the atoms' charges, and gives any maximum of the density on a bond between two like atoms of a non-metal or metalloid to those atoms.", "Electrons between the atoms, as in an electride, count as an atom's unless the density has a maximum there.", "The values leave out spin–orbit coupling.", "The remaining notes are on the crystal's structure and ground state.", "A partly filled 5f shell has several states in r²SCAN, and a calculation can end in one that is up to 0.1 eV per atom above the lowest, with another gap and another ranking of the magnetic orders. In our tests, r²SCAN's volumes for metals with moments on uranium ran from 4% too small to 7% too large.", "DFT can miss strong correlation in the 5f bands of uranium, so the real states at the Fermi level may be quite different.", "r²SCAN can give a metal moments that are too large, or that the real one lacks, and can choose the wrong order."], "caution": "The crystal's structure or ground state is in some doubt; see the notes after the results.", "structure": {"cell": {"a": 14.398, "b": 4.021, "c": 7.738, "beta": 110.17}, "sites": [["Tl", "4i", 0.1367, 0, 0.5843], ["Pd", "4i", 0.3057, 0, -0.0358], ["U", "2a", 0, 0, 0], ["S", "4i", 0.1916, 0, 0.1945], ["S", "4i", 0.4781, 0, 0.2132]], "relaxed_in": "r²SCAN", "starting_structure": "a calculated one from the Alexandria database"}, "values": {"mean_charges_e": {"Tl": 0.59, "Pd": 0.1, "U": 2.09, "S": -0.87}, "charges_of_unlike_sites_e": {"S1": -0.75, "S2": -0.99}, "mean_basin_volumes_Å3": {"Tl": 29.8, "Pd": 17.5, "U": 18.4, "S": 24.3}}, "ground_state": {"method": "r²SCAN", "program": "our DFT code", "energy_above_hull_meV_per_atom": 55, "magnetic_order": "antiferromagnetic"}, "notes_on_the_results": {"notes": ["The remaining notes are on the crystal's structure and ground state.", "The ground state's moments on uranium are the spins alone, without the orbital moments that spin–orbit coupling brings. The real moments on uranium, and their order, may be quite different, and in many such metals they vanish.", "The ground state's bands, in r²SCAN, touch or overlap only slightly, and that functional can close a real gap."]}, "run_times": {"this_property": ["Our DFT code, r²SCAN single point with Bader charges (18 atoms, 252 k-points, spin-polarised): 35 min on 16 vCPUs (Intel Xeon)."]}}